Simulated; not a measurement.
{"formula": "C2H2BNF4", "space_group": "P2_1", "property": "orbital make-up of the electronic states", "method": {"name": "r²SCAN+rVV10, with Löwdin's projections of the states", "program": "our DFT code", "known_error": "In our tests on 61 crystals, our DFT code and VASP agreed within 0.05 eV on a centre and 1 point on a share nine times in ten, but another choice of orbitals often changes a share by 10 to 60% of itself, and typically moves a centre by 0.1 eV, or by 0.3 for an early metal's d and 0.7 for a metal's p."}, "notes": ["Our DFT code projects the states on free atoms' orbitals, made orthogonal by Löwdin's method, and our own script averages over energy, so counts and shares are approximate.", "A shell's centre is the mean energy of the middle 80% of its filled states, over all its element's atoms, and its marks are the means around their 10% and 90% points. Its count includes its share of the bonds, so a formally empty shell has one too.", "Energies are from the valence-band top, and states are counted down to −12 eV. A shell may have gaps between its marks, so its centre is a mean and needn't be a level. Weight in a distant band can pull a mark far out, and the centre too.", "The shares of the highest filled and the lowest empty state are means over any states that are degenerate with them. Those within 0.3 eV can differ, since a flatter band nearby can outweigh that state.", "The rest of the states lies in shells that aren't named, such as most elements' outer s, or in no orbital, as between the atoms.", "The remaining notes are on the crystal's structure and ground state.", "In a crystal of molecules, the gap in r²SCAN+rVV10 was typically 35 to 45% narrower than by G₀W₀ in our tests."], "caution": "Some of these results are doubtful; see the notes after them.", "values": {"filled_shells": {"C 2p": {"electrons_per_atom": 2.6, "centre_eV": -4.11, "lower_mark_eV": -9.1, "upper_mark_eV": -0.8}, "H 1s": {"electrons_per_atom": 0.7, "centre_eV": -4.46, "lower_mark_eV": -11.7, "upper_mark_eV": -0.3}, "B 2p": {"electrons_per_atom": 0.9, "centre_eV": -5.1, "lower_mark_eV": -7.7, "upper_mark_eV": -3.7}, "N 2p": {"electrons_per_atom": 3.6, "centre_eV": -3.12, "lower_mark_eV": -7.7, "upper_mark_eV": -0.6}, "F 2p": {"electrons_per_atom": 5.5, "centre_eV": -2.26, "lower_mark_eV": -5.3, "upper_mark_eV": -0.5}}, "shares_within_0.3_eV_of_the_valence_band_top_percent": {"F 2p": 59, "C 2p": 16, "N 2p": 13, "H 1s": 11, "the rest": 1}, "shares_within_0.3_eV_of_the_conduction_band_bottom_percent": {"C 2p": 50, "N 2p": 31, "F 2p": 8, "B 2p": 2, "H 1s": 2, "the rest": 6}, "shares_of_the_highest_filled_state_percent": {"F 2p": 54, "C 2p": 18, "N 2p": 13, "H 1s": 13, "the rest": 2}, "shares_of_the_lowest_empty_state_percent": {"C 2p": 50, "N 2p": 30, "F 2p": 8, "B 2p": 2, "H 1s": 2, "the rest": 7}}, "structure": {"cell": {"a": 5.067, "b": 5.498, "c": 7.623, "beta": 94.83}, "sites": [["C", "2a", 0.0458, 0, 0.2077], ["C", "2a", 0.2487, 0.8129, 0.2376], ["H", "2a", -0.0298, 0.0451, 0.3336], ["H", "2a", 0.1341, 0.1589, 0.1504], ["B", "2a", 0.371, 0.9581, 0.7212], ["N", "2a", 0.4057, 0.6649, 0.2595], ["F", "2a", 0.1552, 0.4102, 0.9072], ["F", "2a", 0.162, 0.0531, 0.6156], ["F", "2a", 0.3049, 0.9096, 0.8887], ["F", "2a", 0.4826, 0.7594, 0.6457]], "relaxed_in": "r²SCAN+rVV10", "starting_structure": "a measured one from the Crystallography Open Database"}, "ground_state": {"method": "r²SCAN+rVV10", "program": "our DFT code", "energy_above_hull_meV_per_atom": 282, "magnetic_order": "none"}, "notes_on_the_results": {"notes": ["What a shell has below the lowest energy that is counted, as in the 2s bands of N, O and F, is left out, so its count can be short. That limit may run through a band here, so the marks and centres of H 1s may depend on it.", "The remaining notes are on the crystal's structure and ground state.", "Its volume ends 9% smaller than in the measured structure from which it began. The calculation leaves out thermal and zero-point expansion."]}, "run_times": {"this_property": ["Our DFT code, r²SCAN+rVV10 single point with density of states (20 atoms, 100 k-points, 880-point k-mesh for the density of states): 37 s on 16 vCPUs (AMD EPYC)."]}}